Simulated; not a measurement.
{"formula": "LaCo2SnSb", "space_group": "P4/nmm", "property": "plasma frequency and Fermi velocity", "method": {"name": "r²SCAN", "program": "The DFT code and BoltzTraP2 26.3.1", "known_error": "In our tests on 28 metals, its plasma frequencies missed the measured ones by 13% in the median and were mostly too high, most of all in the magnets Fe and FeSn, at 1.7 and 2.6 times the measured."}, "notes": ["BoltzTraP2 interpolated the bands from 904 irreducible k-points. The sums over the Fermi surface are at 300 K, without spin–orbit coupling. The plasma frequency is Drude's, unscreened. All electrons are taken to have one mean free path λ, which isn't calculated. Correlations that make electrons heavier are left out.", "These are the figures of the magnetic order that is given, and can change much with that order.", "The remaining notes are on the crystal's structure and ground state.", "r²SCAN puts the magnetic metals Cr, Fe and Co too low in energy beside many of their compounds, so one that has been made can seem unstable, most of all where that element is among its competing phases. r²SCAN puts grey tin, the reference for Sn, about 0.1 eV per atom too far below white tin, the metal (against the real difference in Mehl et al., arXiv:2010.07168). So a metal's formation energy can be about 0.1 eV too high for each Sn atom, as our fit to measured intermetallics also finds, with a wide scatter. That changes its energy above the hull only where elemental Sn is a competing phase.", "r²SCAN can give a metal moments that are too large, or that the real one lacks, and can choose the wrong order."], "caution": "The crystal's structure or ground state is in some doubt; see the notes after the results.", "structure": {"origin_choice": 2, "cell": {"a": 4.43, "c": 10.188}, "sites": [["La", "2c", 0.25, 0.25, 0.2406], ["Co", "2a", 0.75, 0.25, 0], ["Co", "2c", 0.25, 0.25, 0.6285], ["Sn", "2b", 0.75, 0.25, 0.5], ["Sb", "2c", 0.25, 0.25, 0.8728]], "relaxed_in": "r²SCAN", "starting_structure": "a calculated one from the Open Quantum Materials Database"}, "values": {"plasma_frequency_eV": 3.2, "rms_fermi_velocity_1e5_m_per_s": 3.29, "resistivity_times_mean_free_path_1e-16_ohm_m2": 16.6, "lowest_plasma_frequency_eV": 1.81, "highest_plasma_frequency_eV": 3.71, "resistivity_times_mean_free_path_along_best_axis_1e-16_ohm_m2": 12.7, "resistivity_times_mean_free_path_along_worst_axis_1e-16_ohm_m2": 42.8}, "ground_state": {"method": "r²SCAN", "program": "dft", "energy_above_hull_meV_per_atom": 197, "magnetic_order": "antiferromagnetic", "kind_of_order_is_decided_in_this_method": false}, "notes_on_the_results": {"notes": ["The plasma frequency is 3.71 eV in the ab plane and 1.81 along c, with a root mean square of 3.20. On their own k-mesh, these sums have 0.72 states per eV and atom at the Fermi level.", "The resistivity times λ is 12.7 × 10⁻¹⁶ Ω m² in the ab plane and 42.8 along c, with a harmonic mean of 16.6.", "The remaining notes are on the crystal's structure and ground state.", "The magnetic order is undecided, since the lowest states are too close to rank with confidence."]}, "run_times": {"this_property": ["r²SCAN single point with band energies, 12 runs (20 atoms, 256 k-points, spin-polarised): from 57 s (bands at 40 k-points) to 3.4 min (bands at 320 k-points) on 16 vCPUs, summing to 23 min.", "BoltzTraP2, band interpolation and Boltzmann transport, 5 runs (20 atoms, 34 bands): from 5 s (70 irreducible k-points) to 15 s (904 irreducible k-points) on 4 vCPUs (Intel Xeon), summing to 40 s.", "Together these used 6.2 vCPU-hours."]}}